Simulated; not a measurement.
{"formula": "Pt5Zn", "space_group": "C2/m", "property": "relaxed structure and formation energy", "method": {"name": "r²SCAN", "program": "our DFT code", "known_error": "On alloys and other crystals with few anions or none in our tests, it missed measured formation enthalpies by 0.05 eV per atom and volumes by 1.5% on average. Its competing phases and elements may have used any of our builds. Put on one zero, their energies agreed within 0.13 meV per atom in nine of ten, but about one magnetic run in fifty ended in another state."}, "notes": ["A learned potential took the relaxation's first steps, and DFT finished it. No distortion of lower symmetry was looked for, except any that an order of spins or orbitals brings, so the crystal may be unstable against one.", "The values with spin–orbit coupling rest on a further run, with no atom moved. All the others leave it out. In our tests on six compounds, our DFT code and VASP differed by 0.01 eV per atom on average in the coupling's effect on the formation energy.", "The hull is built from a list of measured and predicted phases of these elements, in the same method. Most of those were relaxed by a learned potential and then loosely by DFT, which in a few left the potential's cell as it was.", "In our tests the cohesive energies of 22 transition metals missed by 0.4 eV per atom on average, and a compound carries its elements' errors in proportion.", "The states at the Fermi level are averaged over about 0.1 eV.", "A label such as Pt1 counts that element's sites, in the structure's order.", "The formation energy is relative to fcc Pt and hcp Zn."], "values": {"formation_energy_eV_per_atom": -0.246, "energy_above_hull_meV_per_atom": 20, "cohesive_energy_eV_per_atom": 5.23, "band_gap_eV": 0.0, "states_at_fermi_level_per_eV_per_atom": 0.94, "unenhanced_sommerfeld_coefficient_mJ_per_K2_per_mol_of_atoms": 2.22, "density_g_per_cm3": 19.24, "volume_Å3_per_atom": 14.97, "magnetic_order": "none", "formation_energy_with_spin_orbit_eV_per_atom": -0.233, "band_gap_with_spin_orbit_eV": 0.0, "states_at_fermi_level_with_spin_orbit_per_eV_per_atom": 0.93, "dimensions_of_bonding": 3, "is_polar": false, "nearest_neighbours_Å": {"Pt–Zn": 2.68, "Pt–Pt": 2.73}, "neighbours": {"Pt1": "10 Pt (4 at 2.73, 4 at 2.75 and 2 at 2.77 Å) and 2 Zn at 2.76 Å [cuboctahedron]", "Pt2": "10 Pt at 2.74 to 2.82 Å and 2 Zn at 2.78 Å [cuboctahedron]", "Pt3": "2 Zn at 2.68 Å and 10 Pt at 2.73 to 2.91 Å [cuboctahedron]", "Zn": "10 Pt (4 at 2.68, 2 at 2.76 and 4 at 2.78 Å) and 2 Zn at 2.77 Å [cuboctahedron]"}, "lowest_mixture_of_other_formulas": [{"formula": "Pt7Zn", "space_group": "Fm-3m", "share_of_atoms": 0.667, "formation_energy_eV_per_atom": -0.21, "structure_is_by_analogy": true}, {"formula": "Pt3Zn", "space_group": "Pm-3m", "share_of_atoms": 0.333, "formation_energy_eV_per_atom": -0.364, "structure_is_from": "the Materials Project"}], "energy_above_that_mixture_meV_per_atom": 15}, "structure": {"cell": {"a": 12.07, "b": 2.774, "c": 5.524, "beta": 103.73}, "sites": [["Pt", "2a", 0, 0, 0], ["Pt", "4i", 0.3335, 0, 0.6678], ["Pt", "4i", 0.3407, 0, 0.176], ["Zn", "2c", 0, 0, 0.5]], "relaxed_in": "r²SCAN", "before_relaxation": {"source": "a calculated one from the Alexandria database", "space_group": "C2/m", "cell": {"a": 12.158, "b": 2.783, "c": 5.615, "beta": 103.95}, "sites": [["Pt", "2a", 0, 0, 0], ["Pt", "4i", 0.334, 0, 0.6669], ["Pt", "4i", 0.3397, 0, 0.1747], ["Zn", "2c", 0, 0, 0.5]]}}, "notes_on_the_results": {"notes": ["The crystal lies 20 meV per atom above another structure of this formula, one from Alexandria in space group Cmmm. That structure has a formation energy of −0.267 eV per atom and 14.9 Å³ per atom, and is listed with 6 atoms in its primitive cell. On its own mesh of k-points, that structure's gap is zero in r²SCAN.", "No lower state came from starting with parallel or opposed spins."]}, "run_times": {"relaxation_and_ground_state": ["The learned potential PET-MAD, first guess at the structure, which DFT may not use (6 atoms): 12 s on 4 vCPUs (Intel Xeon).", "Our DFT code, r²SCAN single point, 11 runs (6 atoms): from 6 s (96 k-points, spin-polarised) to 37 s (405 k-points, spin-polarised, light settings) on 4 vCPUs, summing to 4.4 min.", "Our DFT code, r²SCAN single point (12 atoms, 196 k-points, spin-polarised, light settings): 7 s on 16 vCPUs (AMD EPYC).", "Our DFT code, r²SCAN relaxation, 2 runs (6 atoms, 5 steps): 5 s (450 k-points) and 18 s (972 k-points) on 16 vCPUs (AMD EPYC).", "Our DFT code, r²SCAN single point with band energies (6 atoms, 525 k-points, bands at 614 k-points): 8 s on 16 vCPUs (AMD EPYC).", "Our DFT code, r²SCAN single point with density of states (6 atoms, 270 k-points, 2,160-point k-mesh for the density of states): 7 s on 16 vCPUs (AMD EPYC).", "Our DFT code, r²SCAN+SOC single point with density of states (6 atoms, 270 k-points, 2,160-point k-mesh for the density of states): 30 s on 16 vCPUs (AMD EPYC).", "Together these used 38 vCPU-minutes."]}}